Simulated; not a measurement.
{"formula": "KSb", "space_group": "P2_1/c", "property": "the band gap as a Kohn–Sham gap plus an explicit derivative discontinuity", "method": {"name": "the GLLB-SC potential, starting from the crystal as relaxed in r²SCAN+rVV10", "program": "GPAW 26.7.0", "run_in": "GLLB-SC", "in_general": "Kuisma and colleagues' potential (2010) models exact exchange, and jumps when an electron is added. It runs self-consistently on the ground state's structure, in any antiferromagnetic order, without spin–orbit coupling. Against measured gaps (Tran and Blaha's list, 2017), at measured cells, ours err by 0.35 eV without bias for 29 common s–p semiconductors. They average 0.8 eV too high for 19 wide-gap insulators, and 0.9 too low for four copper(I) compounds. GPAW gives the levels and the discontinuity, and our own scripts find the band edges. Any check in JDFTx uses pseudopotentials from an atomic solver of our own, since it can't read GPAW's files."}, "values": {"band_gap_in_GLLB-SC_in_eV": 1.59, "excess_of_the_least_direct_gap_over_the_band_gap_in_GLLB-SC_in_eV": 0}, "structure": {"cell": {"a": 7.149, "b": 6.932, "c": 13.352, "beta": 115.02}, "sites": [["K", "4e", 0.2205, 0.0992, 0.3313], ["K", "4e", 0.2403, 0.6675, 0.5325], ["Sb", "4e", 0.3175, 0.1677, 0.6217], ["Sb", "4e", 0.3207, 0.5995, 0.2869]], "relaxed_in": "r²SCAN+rVV10", "starting_structure": "a measured one from the Crystallography Open Database"}, "notes_on_the_results": {"notes": ["Band gap in GLLB-SC, by GPAW, on the structure that r²SCAN+rVV10 gave: 1.59 eV, direct, at a point near k = (0.23, 0, −0.01). Here k is in the reciprocal axes of the conventional cell.", "The Kohn–Sham levels lie 1.03 eV apart, and the derivative discontinuity raises the empty ones by 0.56 eV.", "Band gap in r²SCAN+rVV10 itself, by our DFT code in the ground state: 0.94 eV, indirect, from a point near k = (0.12, 0, 0.25) to a point near k = (0.25, 0, −0.06)."]}, "run_times": {"this_calculation": ["GPAW, GLLB-SC ground state and band-edge search (16 atoms, 36 k-points): 20 min on 16 vCPUs (Intel Xeon)."]}}